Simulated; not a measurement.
{"formula": "MgMoO4·H2O", "space_group": "P-1", "property": "point defect", "of": {"defect": "O vacancy", "site": ["O", "2i", 0.4085, 0.0295, 0.2173]}, "method": {"name": "DD-RSH-CAM supercell at one k-point, with the atoms held where r²SCAN left them after a search in PBEsol, and corrected for its size", "program": "VASP 6.6.1, with our DFT code for the band gap and the permittivities, and pydefect 0.10.1 for the correction", "known_error": "Seven anion vacancies' levels were 0.2 eV from measured ones on average."}, "notes": ["VASP then ran DD-RSH-CAM on three of the defect's structures and on the perfect cell, with the atoms held. Those are the states that were stable in r²SCAN or might become so, and the hybrid hasn't tested any other charge. The valence-band top is the perfect cell's highest level, moved by r²SCAN's step from its k-point to the true top, and the gap of 8.1 eV is DD-RSH-CAM's by our DFT code. DD-RSH-CAM's share of exact exchange falls from 100% at short range to 35% at long range, which is the inverse of the crystal's electronic permittivity, and is half way between at 0.4 Å. Where a band edge is made of d levels whose shell isn't full, DD-RSH-CAM's gap can be far too wide: by 1 to 3 eV in the monoxides from MnO to NiO (Liu et al., 2020, J. Phys.: Condens. Matter 32, 015502). In our tests it is 0.7 eV too wide in TiO₂, whose shell is empty, and in LiCoO₂, whose cobalt has no moment, it is 6.5 eV where HSE06 gives 4.2.", "Only the nearest neighbours are listed, so longer bonds may be left out.", "The remaining notes are on the crystal's structure and ground state.", "In a wide-gap oxide of Ti, V, Nb, Ta, Mo or W, the gap in r²SCAN is typically 0 to 15% below the measured edge of absorption, by our tests."], "caution": "Some of these results are doubtful; see the notes after them.", "values": {"host_band_gap_eV": 8.1, "stable_charges": [2, 0], "further_charges_may_be_stable": true, "transition_levels": [{"charges": "+2/0", "above_valence_band_eV": 4.76, "below_conduction_band_eV": 3.34}]}, "structure": {"cell": {"a": 5.656, "b": 5.832, "c": 6.889, "alpha": 100.8, "beta": 95.12, "gamma": 106.34}, "sites": [["Mg", "2i", 0.1405, 0.2092, 0.1937], ["Mo", "2i", 0.2449, 0.3787, 0.7489], ["O", "2i", 0.1202, 0.1386, 0.8758], ["O", "2i", 0.1428, 0.2687, 0.4944], ["O", "2i", 0.1425, 0.6342, 0.8303], ["O", "2i", 0.4085, 0.0295, 0.2173], ["O", "2i", 0.4243, 0.5292, 0.2066], ["H", "2i", 0.3691, 0.8525, 0.1895], ["H", "2i", 0.424, 0.9057, 0.8126]], "relaxed_in": "r²SCAN", "starting_structure": "a measured one from the Crystallography Open Database"}, "ground_state": {"method": "r²SCAN", "program": "our DFT code", "energy_above_hull_meV_per_atom": 0, "magnetic_order": "none"}, "notes_on_the_results": {"notes": ["Charges from +2 to 0 were calculated, in a supercell of 90 atoms whose images lie 9.8 Å apart. There, at one mean-value k-point, away from Γ, VASP relaxed ten defect structures with PBEsol, and then, with r²SCAN, the best at each charge that the defect held. A relaxation stops, often at its first step in the second functional, once it is predicted to gain under 4 meV more in the first or 8 meV in the second, and that gain is counted. One that runs out of steps may have up to 50 meV left. The size correction (after Kumagai and Oba) uses a static permittivity of 5.4 to 7.4 by axis. Of two sites it is on the one that is lowest at a charge of +2, by 0.59 eV in PBEsol. Its other charges were started only there, and on another site its levels may differ. Of the five sites that O has, only three were calculated.", "As the Fermi level rises through the gap, the defect's charge goes from +2 to 0. (+2/0) lies 4.76 eV above the valence-band top and 3.34 eV below the conduction-band bottom. It takes more than one electron at once (negative U), and there the charge +1 lies 0.12 eV higher. No negative state was found to be stable in the gap.", "Counting from the valence-band top, the study from r²SCAN's energies, in HSE06's gap of 5.7 eV, has (+2/0) at 2.92 eV. That puts (+2/0) 2.77 eV below HSE06's conduction-band bottom.", "At a charge of +2, one H atom nearby moves 1.5 Å away from the site, and then has 1 O at 1.02 Å, while one other H atom moves 1.2 Å away from the site. At a charge of 0, its 2 nearest H (at first 0.97 Å away) move about 0.55 Å inwards.", "At a charge of +1, DD-RSH-CAM leaves a force of 1.9 eV/Å, net of any in the perfect cell, on an atom of a localised state that misses being stable by 0.12 eV, so that state might gain up to some tenths of an eV by relaxing.", "It didn't settle on every site, so a lower one may have been missed. No run was made at a negative charge, since the search stops where PBEsol shows no level of the defect's own for more electrons, so such a state isn't ruled out."]}, "run_times": {"this_property": ["Our DFT code, r²SCAN DFPT permittivity and Born charges with their ground state (18 atoms, 48 k-points, further k-points of its own for the field's response): 13 s on 16 vCPUs (AMD EPYC).", "Our DFT code, RPA@r²SCAN dielectric matrix at one q-point with its ground state (18 atoms, 4 k-points, 883 empty bands, 150 eV screening cutoff): 14 s on 16 vCPUs (AMD EPYC).", "Our DFT code, DD-RSH-CAM single point (18 atoms, 30 k-points): 54 s on 16 vCPUs (Intel Xeon).", "Our DFT code, DD-RSH-CAM's screened stand-in single point with band energies (18 atoms, 30 k-points, bands at 4 k-points): 97 s on 16 vCPUs (Intel Xeon).", "Our DFT code, r²SCAN single point (18 atoms, 48 k-points): 9 s on 4 vCPUs (AMD EPYC).", "Our DFT code, HSE06 single point with band energies (18 atoms, 30 k-points, bands at 4 k-points): 66 s on 16 vCPUs (AMD EPYC).", "Our DFT code, r²SCAN single point with band energies (18 atoms, 100 k-points, bands at 4 k-points): 9 s on 16 vCPUs (AMD EPYC).", "Our DFT code, r²SCAN DFPT Γ-point phonons, permittivity and Born charges with their ground state (18 atoms, 48 k-points, further k-points of its own for the field's response): 34 s on 16 vCPUs (AMD EPYC).", "pydefect, finite-size charge corrections, 9 runs: 2 to 3 s each on 4 vCPUs (AMD EPYC), summing to 22 s.", "Its runs, timed or not, include those on the perfect crystal, and the semilocal search for the defect's structures."]}}